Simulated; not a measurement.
{"formula": "Li8Bi2PdO10", "space_group": "C2/m", "property": "electric field gradients and quadrupole couplings", "method": {"name": "r²SCAN", "program": "dft", "known_error": "In our tests on 74 crystals, 83 quadrupole couplings of various elements lay typically 10% from the measured ones, and within 25% four times in five, though small ones can be far off."}, "notes": ["The gradients are for atoms at rest. Vzz is the tensor's principal value of largest size. A coupling is the size of eQVzz/h, for the isotope's tabulated quadrupole moment Q (Stone, IAEA, INDC(NDS)-0833, 2021, and for Bi arXiv:2503.19488). A site's number counts its element's sites in the structure's order. The gradients are calculated with harder PAW data than usual, which can change the gradients at elements other than Bi by about a tenth.", "Spin–orbit coupling is left out, which can move the gradients at and beside Bi. In our tests it moved some heavy elements' by next to nothing, and Bi's in Bi₂Se₃ by over half.", "The remaining notes are on the crystal's structure and ground state.", "In our tests on compounds of Rh, Ir, Pd, Pt or Au with oxygen or a halogen, the gap in r²SCAN was typically 30 to 50% narrower than HSE06's, which may itself be too wide."], "caution": "Some of these results are doubtful; see the notes after them.", "values": {"sites": {"Li1": {"Vzz_1e21_V_per_m2": 0.105, "asymmetry": 0.5, "isotope": "7Li", "quadrupole_coupling_size_MHz": 0.101, "highest_NQR_line_MHz": 0.053}, "Li2": {"Vzz_1e21_V_per_m2": 0.089, "asymmetry": 0.91, "isotope": "7Li", "quadrupole_coupling_size_MHz": 0.086, "highest_NQR_line_MHz": 0.049}, "Li3": {"Vzz_1e21_V_per_m2": -0.11, "asymmetry": 0.31, "isotope": "7Li", "quadrupole_coupling_size_MHz": 0.107, "highest_NQR_line_MHz": 0.054}, "Li4": {"Vzz_1e21_V_per_m2": 0.066, "asymmetry": 0.67, "isotope": "7Li", "quadrupole_coupling_size_MHz": 0.064, "highest_NQR_line_MHz": 0.034}, "Bi": {"Vzz_1e21_V_per_m2": 26.2, "asymmetry": 0.09, "Vzz_axis": "along b (towards a neighbouring O)", "isotope": "209Bi", "quadrupole_coupling_size_MHz": 267, "highest_NQR_line_MHz": 44.5}, "Pd": {"Vzz_1e21_V_per_m2": null}, "O1": {"Vzz_1e21_V_per_m2": -9.12, "asymmetry": 0.58, "isotope": "17O", "quadrupole_coupling_size_MHz": 5.65, "highest_NQR_line_MHz": 1.6}, "O2": {"Vzz_1e21_V_per_m2": 12.0, "asymmetry": 0.03, "isotope": "17O", "quadrupole_coupling_size_MHz": 7.4, "highest_NQR_line_MHz": 2.22}, "O3": {"Vzz_1e21_V_per_m2": -9.49, "asymmetry": 0.46, "isotope": "17O", "quadrupole_coupling_size_MHz": 5.88, "highest_NQR_line_MHz": 1.7}, "O4": {"Vzz_1e21_V_per_m2": 11.8, "asymmetry": 0.03, "isotope": "17O", "quadrupole_coupling_size_MHz": 7.29, "highest_NQR_line_MHz": 2.19}, "O5": {"Vzz_1e21_V_per_m2": 11.6, "asymmetry": 0.0, "isotope": "17O", "quadrupole_coupling_size_MHz": 7.18, "highest_NQR_line_MHz": 2.15}}}, "structure": {"cell": {"a": 9.665, "b": 4.212, "c": 11.031, "beta": 105.58}, "sites": [["Li", "4i", 0.0831, 0, 0.613], ["Li", "4i", 0.2484, 0, 0.907], ["Li", "4i", 0.3798, 0, 0.5391], ["Li", "4i", 0.4513, 0, 0.1972], ["Bi", "4i", 0.1834, 0, 0.2804], ["Pd", "2a", 0, 0, 0], ["O", "4i", 0.0362, 0, 0.8299], ["O", "4i", 0.1293, 0, 0.4463], ["O", "4i", 0.2121, 0, 0.0917], ["O", "4i", 0.326, 0, 0.7389], ["O", "4i", 0.4002, 0, 0.3592]], "relaxed_in": "r²SCAN", "starting_structure": "a measured one from the Crystallography Open Database"}, "ground_state": {"method": "r²SCAN", "program": "dft", "energy_above_hull_meV_per_atom": 0, "magnetic_order": "none"}, "notes_on_the_results": {"notes": ["In 10²¹ V/m², Vzz comes out as −11.6 (asymmetry 0.26) at Pd. That isn't given as a value, since it's what is left of large parts that cancel, on which our codes have disagreed.", "By Löwdin's projections, Bi's p orbital along the axis of Vzz holds 0.58 electrons, and the two across it 0.59 each on average. These counts move charge from anions to cations, so they compare only between sites with like neighbours, and to about 0.03 electron. In our tests an imbalance of under 0.2 electron followed the gradient poorly.", "Where the asymmetry is near 1, Vzz's sign and axis say little."]}, "run_times": {"this_property": ["r²SCAN single point with electric field gradients (21 atoms, 200 k-points, 800 eV cutoff): 20 s on 16 vCPUs (AMD EPYC).", "r²SCAN single point (21 atoms, 200 k-points): 11 s on 16 vCPUs (AMD EPYC).", "Together these used 8.3 vCPU-minutes."]}}